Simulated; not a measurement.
{"formula": "Cu2TcI6", "space_group": "R-3", "property": "effective masses", "method": {"name": "r²SCAN+rVV10 without spin–orbit coupling or phonons, as the bare bands' conductivity masses, averaged over each edge's carriers at 300 K", "program": "The DFT code and BoltzTraP2 26.3.1", "known_error": "We have no test on magnets, whose masses depend strongly on the functional."}, "notes": ["A carrier's mass is the harmonic mean over directions.", "The distance to the next band is the least at one k-point, among the states within 0.1 eV of the edge.", "The masses are averaged over magnetic domains.", "The moments are held in their order, which a real crystal may have lost at 300 K. Another order, even of nearly the same energy, can halve or double a heavy mass.", "The remaining notes are on the crystal's structure and ground state.", "r²SCAN binds monovalent Cu in halides too weakly against divalent Cu and the metal, by 0.3 to 0.5 eV for each Cu atom in our tests against measurement. So it makes the real CuCl, CuBr and CuI unstable, and halides with less Cu too stable.", "The ground state's band edges weren't searched for again with spin–orbit coupling, so its gap with that may be too wide. The ground state's two gaps alone don't show whether spin–orbit coupling has inverted the bands.", "Without a U, the gap in r²SCAN+rVV10 of a compound with moments on an open d shell can be several times too narrow.", "With spin–orbit coupling a gap in r²SCAN+rVV10 is usually too narrow, unless the bands are inverted, so it needn't be nearer the real one than the gap without.", "r²SCAN+rVV10 can choose the wrong magnetic order, or give one to a crystal that really has none."], "caution": "Some of these results are doubtful; see the notes after them.", "values": {"electron_mass_mₑ": 2.0, "electron_masses_by_direction_mₑ": {"in the ab plane": 1.7, "along c": 2.7}, "electron_density_of_states_mass_mₑ": 2.2, "effective_density_of_conduction_states_at_300_K_per_cm3": 8.5e+19, "distance_to_the_next_conduction_band_of_its_spin_eV": 0.04, "hole_mass_mₑ": 0.88, "hole_masses_by_direction_mₑ": {"in the ab plane": 0.6, "along c": 12}, "hole_density_of_states_mass_mₑ": 1.9, "effective_density_of_valence_states_at_300_K_per_cm3": 6.8e+19, "distance_to_the_next_valence_band_of_its_spin_eV": 0.0}, "structure": {"cell": {"a": 7.046, "c": 19.905}, "sites": [["Cu", "6c", 0, 0, 0.2615], ["Tc", "3a", 0, 0, 0], ["I", "18f", 0.0161, 0.3224, 0.081]], "relaxed_in": "r²SCAN+rVV10", "starting_structure": "a calculated one, made by putting other elements into a structure from the Materials Project or the Crystallography Open Database and relaxing it with the learned potential PET-OMat"}, "ground_state": {"method": "r²SCAN+rVV10", "program": "dft", "energy_above_hull_meV_per_atom": 27, "magnetic_order": "antiferromagnetic"}, "notes_on_the_results": {"notes": ["Spin–orbit coupling, which is left out, takes much of r²SCAN+rVV10's gap, so the real masses may be far from these, and even several times lighter.", "The gap of these bands, 0.46 eV, is well under HSE06's, 1.15, so their edges may be other states than the real ones, or have other shapes.", "The magnetic cell is twice as large as the crystal's primitive cell. That folds the bands, so the next band can be the same one, brought from another wavevector.", "The remaining notes are on the crystal's structure and ground state.", "In its magnetic order, a distortion shifts atoms by up to 0.01 Å, which is averaged out in the structure that is given."]}, "run_times": {"this_property": ["r²SCAN+rVV10 single point with band energies, 6 runs (18 atoms, 100 k-points, spin-polarised): from 90 s (bands at 269 k-points) to 5.8 min (bands at 320 k-points) on 16 vCPUs, summing to 18 min.", "BoltzTraP2, band interpolation and Boltzmann transport (18 atoms, 20 bands, 707 irreducible k-points): 31 s on 4 vCPUs (Intel Xeon).", "Together these used 4.9 vCPU-hours."]}}